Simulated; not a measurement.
{"material": "amorphous Si₈₀N₂₀ at 2.373 g/cm³", "family": "covalent amorphous films", "design": {"base": "Si", "second": "N", "second_percent": 20, "third": null, "third_percent": 0, "fourth": null, "fourth_percent": 0, "packing": 95}, "nominal_atomic_percent": {"N": 20.0, "Si": 80.0}, "method": "One cell of this glass, which learned potentials quenched from the melt and DFT then relaxed. One cell's values scatter about the glass's. Springs hindered gas molecules from forming while it was hot, and where there is Si they also hinder any O from bonding to C or H. The density is an input. So fast a quench leaves far more dangling bonds than a real film has, and the composition may really crystallise or unmix. VASP then calculated the cells in r²SCAN+rVV10 at one k-point, without spin. A cell counts as relaxed if no force is over 0.15 eV/Å. A learned potential proposes how the ions follow a strain or a field, and directions in which it slides are pinned. That can leave one cell's modulus a fifth too high. The moduli are Voigt's averages, an upper bound. Neighbours are counted within 0.4 Å of the sum of their covalent radii but not across four-membered rings, and their means are over the atoms other than hydrogen. The mean bond length averages each kind of bond's median, and leaves out bonds to hydrogen. The formation energy is from the elements' crystals and molecules, whose runs had their own cutoff and k-meshes, with no correction. The electrons' responses are plain r²SCAN's. The spectrum is of independent electrons on a finer mesh, with the empty bands raised by HSE06's shift. The index is at 633 nm, from ε∞ in a finite field, with that spectrum's dispersion. A defect's absorption can pull a cell's index below √ε∞.", "check_against_measurements": {"summary": "Against measurements on deposited films, at their measured densities, this method's mean error, and its root-mean-square error in a change, were: Young's modulus 15% high and 31% (9 cases, and 4 with no value); index 31% high and 76% (10 cases, and 7 with no value); dielectric constant κ 4% low and 23% (13 cases, and 1 with no value). Over amorphous materials of all sorts, they were 1% high and 2% for 50 bond lengths, and 1% high and 13% for 53 coordination numbers. The index did no better than predicting no change. No formation energy or thermal conductivity was compared.", "properties": {"Young's modulus": {"bar": "missed, with an error in a change of 31%, against a bar of 22% and 143% for predicting no change", "least_change_taken_as_resolved": "37%"}, "dielectric constant κ": {"bar": "missed, with an error in a change of 23%, against a bar of 15% and 40% for predicting no change", "least_change_taken_as_resolved": "27%"}, "mean bond length": {"bar": "missed, with an error in a change of 2.7% among films, against a bar of 2% and 22% for predicting no change", "least_change_taken_as_resolved": "4%"}, "mean coordination number": {"bar": "missed, with an error in a change of 13% (15% among films), against a bar of 10% and 69% for predicting no change", "least_change_taken_as_resolved": "17%"}}, "failed": {"refractive index": "an error in a change of 76%, against a bar of 3.5% and 18% for predicting no change"}}, "atoms_in_the_cell": {"N": 20, "Si": 80}, "density_g_per_cm3": 2.373, "youngs_modulus_gpa": 129.518, "mean_coordination": 3.76, "mean_bond_length_angstrom": 2.195, "formation_energy_ev_per_atom": -0.133, "pressure_gpa": -3.872, "bulk_modulus_gpa": 80.115, "shear_modulus_gpa": 52.626, "hse06_gap_between_levels_at_gamma_ev": 0.186, "failures": ["It gave no response to a field. Its gap in r²SCAN is under 0.25 eV, which is too narrow for a finite field."], "structure_from_the_learned_potential": {"cubic_cell_side_angstrom": 12.092, "positions_angstrom": {"N": [[11.051, 11.539, 0.054], [4.267, 5.702, 9.102], [5.993, 10.295, 9.835], [10.269, 9.877, 9.993], [6.034, 8.973, 0.403], [8.881, 9.484, 12.042], [1.543, 8.234, 6.911], [4.018, 0.212, 9.084], [2.472, 9.932, 8.923], [4.1, 8.285, 10.427], [7.556, 9.41, 2.777], [5.673, 0.419, 11.512], [3.538, 10.734, 11.316], [4.354, 8.082, 7.626], [1.506, 0.434, 7.879], [8.571, 0.027, 10.704], [7.765, 2.105, 0.419], [3.275, 10.57, 6.669], [7.665, 11.506, 1.093], [6.374, 7.598, 9.779]], "Si": [[7.203, 5.45, 6.636], [2.923, 9.06, 7.485], [6.42, 1.799, 5.936], [3.248, 3.262, 2.591], [2.76, 9.38, 10.544], [4.868, 3.321, 4.346], [5.64, 8.827, 6.664], [4.165, 0.148, 2.875], [4.636, 8.294, 1.428], [3.008, 3.149, 10.986], [9.09, 10.942, 5.81], [12.054, 4.691, 2.555], [2.567, 11.778, 0.225], [0.372, 11.881, 3.585], [2.958, 5.413, 10.306], [10.432, 7.307, 7.138], [5.789, 12.065, 4.544], [11.194, 3.219, 0.84], [7.653, 0.039, 7.273], [0.411, 11.894, 11.197], [10.934, 6.798, 2.755], [9.602, 8.422, 10.776], [6.807, 10.159, 8.23], [3.54, 4.684, 5.673], [8.889, 12.052, 2.292], [2.934, 6.737, 0.401], [3.846, 1.97, 9.045], [1.359, 7.843, 5.208], [7.934, 6.908, 10.079], [8.681, 6.233, 2.291], [0.77, 5.875, 9.39], [5.823, 4.514, 2.603], [5.24, 6.781, 3.088], [7.332, 7.79, 3.451], [0.694, 2.305, 11.241], [12.024, 8.845, 1.936], [11.841, 10.158, 9.269], [8.822, 9.007, 7.101], [7.378, 0.513, 11.903], [11.446, 6.522, 5.098], [0.335, 7.91, 8.165], [8.928, 5.83, 8.215], [9.594, 3.98, 9.408], [0.272, 3.395, 9.138], [5.719, 8.858, 10.789], [4.653, 3.291, 0.628], [10.248, 4.846, 11.541], [4.757, 7.328, 9.139], [9.662, 10.889, 11.265], [2.219, 1.397, 3.67], [11.881, 4.099, 4.922], [4.907, 4.956, 7.588], [10.245, 2.576, 5.87], [11.002, 0.24, 5.472], [11.918, 12.056, 7.7], [8.601, 0.964, 9.211], [11.47, 6.842, 11.053], [8.098, 5.567, 0.025], [1.841, 3.022, 5.561], [1.347, 9.658, 3.641], [8.048, 3.469, 5.365], [4.86, 11.497, 10.38], [1.862, 2.168, 7.776], [9.013, 2.29, 1.654], [2.226, 5.374, 2.309], [7.506, 9.76, 1.04], [3.623, 9.932, 3.034], [4.449, 10.35, 5.374], [4.527, 1.001, 0.679], [10.577, 2.003, 8.214], [6.931, 3.477, 11.782], [8.121, 4.054, 3.054], [11.024, 11.08, 1.776], [2.838, 11.456, 8.133], [3.112, 6.484, 4.236], [1.122, 8.18, 12.026], [7.42, 7.644, 5.769], [7.745, 10.846, 3.874], [7.431, 2.959, 9.535], [5.689, 2.838, 7.982]]}}, "structure_relaxed_by_dft": {"cubic_cell_side_angstrom": 12.092, "positions_angstrom": {"N": [[11.056, 11.508, 0.043], [4.237, 5.706, 9.09], [6.005, 10.294, 9.854], [10.275, 9.86, 9.99], [6.024, 8.965, 0.415], [8.864, 9.467, 12.016], [1.519, 8.257, 6.903], [4.025, 0.205, 9.092], [2.444, 9.932, 8.93], [4.086, 8.278, 10.426], [7.572, 9.406, 2.78], [5.678, 0.438, 11.52], [3.565, 10.72, 11.321], [4.348, 8.104, 7.636], [1.515, 0.454, 7.882], [8.581, 0.048, 10.713], [7.764, 2.105, 0.45], [3.288, 10.572, 6.674], [7.689, 11.494, 1.08], [6.362, 7.586, 9.781]], "Si": [[7.156, 5.444, 6.638], [2.907, 9.065, 7.485], [6.415, 1.779, 5.954], [3.288, 3.347, 2.604], [2.759, 9.386, 10.553], [4.847, 3.297, 4.388], [5.644, 8.851, 6.683], [4.187, 0.173, 2.862], [4.645, 8.291, 1.453], [3.029, 3.103, 10.986], [9.105, 10.946, 5.807], [12.052, 4.676, 2.539], [2.582, 11.742, 0.271], [0.404, 11.902, 3.539], [2.949, 5.371, 10.299], [10.408, 7.282, 7.101], [5.806, 12.058, 4.536], [11.22, 3.193, 0.844], [7.683, 0.068, 7.276], [0.411, 11.874, 11.183], [10.93, 6.799, 2.731], [9.594, 8.402, 10.757], [6.847, 10.163, 8.257], [3.511, 4.715, 5.671], [8.9, 12.034, 2.296], [2.958, 6.726, 0.394], [3.866, 1.969, 9.045], [1.33, 7.868, 5.195], [7.925, 6.889, 10.073], [8.678, 6.227, 2.298], [0.754, 5.882, 9.384], [5.817, 4.535, 2.665], [5.232, 6.79, 3.127], [7.33, 7.789, 3.461], [0.7, 2.305, 11.208], [12.034, 8.844, 1.932], [11.819, 10.15, 9.231], [8.825, 9.002, 7.103], [7.38, 0.518, 11.915], [11.441, 6.514, 5.07], [0.305, 7.896, 8.144], [8.918, 5.794, 8.192], [9.542, 3.955, 9.453], [0.321, 3.422, 9.101], [5.709, 8.855, 10.795], [4.631, 3.324, 0.63], [10.251, 4.83, 11.579], [4.748, 7.329, 9.137], [9.655, 10.879, 11.266], [2.244, 1.457, 3.611], [11.884, 4.101, 4.906], [4.873, 4.948, 7.577], [10.25, 2.578, 5.854], [11.021, 0.249, 5.43], [11.938, 12.066, 7.664], [8.617, 0.98, 9.224], [11.456, 6.835, 11.065], [8.088, 5.55, 0.029], [1.843, 3.029, 5.541], [1.346, 9.673, 3.637], [8.04, 3.459, 5.386], [4.869, 11.499, 10.393], [1.899, 2.184, 7.744], [9.032, 2.283, 1.67], [2.215, 5.414, 2.307], [7.514, 9.751, 1.04], [3.627, 9.952, 3.045], [4.465, 10.335, 5.364], [4.508, 1.03, 0.666], [10.626, 2.027, 8.181], [6.886, 3.468, 11.845], [8.128, 4.045, 3.074], [11.042, 11.076, 1.769], [2.845, 11.455, 8.135], [3.076, 6.514, 4.247], [1.132, 8.156, 12.035], [7.397, 7.643, 5.778], [7.751, 10.845, 3.886], [7.381, 2.959, 9.58], [5.691, 2.844, 7.972]]}}, "run_times": ["melt and quenches on learned NEPs in LAMMPS, and an anneal on PET-MAD-S 1.6, 6 runs (100 atoms): 2,714 to 4,028 s each on 4 vCPUs (AMD EPYC, Intel Xeon).", "r²SCAN+rVV10 relaxation in VASP, 6 runs (100 atoms): 281 to 1,585 s each on 16 vCPUs (AMD EPYC, Intel Xeon).", "r²SCAN response to a field in VASP, 3 runs (100 atoms): 1,298 to 3,711 s each on 16 vCPUs (AMD EPYC, Intel Xeon).", "r²SCAN+rVV10 force constants in VASP, 3 runs (100 atoms): 560 to 1,001 s each on 16 vCPUs (AMD EPYC, Intel Xeon).", "r²SCAN+rVV10 elastic constants in VASP, 6 runs (100 atoms): 723 to 1,450 s each on 16 vCPUs (AMD EPYC, Intel Xeon).", "HSE06 levels in VASP, 4 runs (100 atoms): 97 to 155 s each on 16 vCPUs (AMD EPYC, Intel Xeon).", "r²SCAN optical spectrum in VASP, 4 runs (100 atoms): 605 to 889 s each on 16 vCPUs (AMD EPYC).", "r²SCAN response to a field in VASP, with no result: 42 s on 16 vCPUs (Intel Xeon)."]}